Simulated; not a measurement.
{"formula": "TlAgUS3", "space_group": "Cmcm", "property": "magnetic ground state among collinear orders", "method": {"name": "r²SCAN+rVV10", "program": "dft", "known_error": "On compounds of Ce, Yb and the actinides in our tests, it told rightly whether a magnet has a net moment or is an antiferromagnet in 29 of 41, and gave moments to 30 of 43 that have no magnetic order. Its competing phases and elements may have used any of our builds. Put on one zero, their energies agreed within 0.13 meV per atom in nine of ten, but about one magnetic run in fifty ended in another state."}, "notes": ["The moments are spins alone, and a site's is that within a sphere whose radius is about 0.4 of its atom's shortest bond.", "A label such as S1 counts that element's sites, in the structure's order.", "The values with spin–orbit coupling rest on a further run, with no atom moved and the spins started along c. All the others leave it out. A small change in an actinide's spin doesn't show that the coupling matters little.", "A partly filled 5f shell has several states in r²SCAN, and a calculation can end in one that is up to 0.1 eV per atom above the lowest, with another gap and another ranking of the magnetic orders.", "The moments on uranium are the spins alone, without the orbital moment, which opposes the spin and is usually as large or larger. The real moments on uranium, and their order, may be quite different, or they may vanish.", "r²SCAN puts the filled 5f levels of uranium too high and the empty ones too low, so the real gap may be much wider than r²SCAN's.", "With spin–orbit coupling a gap in r²SCAN+rVV10 is usually too narrow, so it needn't be nearer the real one than the gap without."], "caution": "Some of these results are doubtful; see the notes after them.", "structure": {"cell": {"a": 4.108, "b": 13.486, "c": 10.555}, "sites": [["Tl", "4c", 0, 0.2665, 0.25], ["Ag", "4c", 0, 0.5635, 0.25], ["U", "4a", 0, 0, 0], ["S", "4c", 0, 0.9428, 0.25], ["S", "8f", 0, 0.3697, 0.5324]], "relaxed_in": "r²SCAN+rVV10", "starting_structure": "a calculated one from the Open Quantum Materials Database"}, "values": {"magnetic_order": "ferromagnetic", "net_moment_μB_per_formula_unit": 2.0, "magnetisation_T": 0.16, "site_moments_μB": {"U": 1.92, "S1": -0.04, "S2": -0.05}, "with_spin_orbit": {"sizes_of_spin_moments_μB": {"U": 1.8}, "net_spin_moment_μB_per_formula_unit": 1.87}, "without_it_on_the_same_k_points": {"sizes_of_spin_moments_μB": {"U": 1.92}, "net_spin_moment_μB_per_formula_unit": 2.0}}, "ground_state": {"method": "r²SCAN+rVV10", "program": "dft", "energy_above_hull_meV_per_atom": 0}, "notes_on_the_results": {"notes": ["By their coarse meshes of k-points, the list's energies can be several meV off.", "The pairs that S bridges at over 140° are U–S–U at 5.28 Å (147°).", "This is the lowest state found from 11 collinear starts. The list's distances and energies, per U, are from rougher runs with fewer k-points, on the structure relaxed from parallel spins. With the full k-points, and relaxed only where that promised a gain, the best other state (spins opposed in none of the pairs at 4.11 Å, half at 5.28 Å and none at 7.05 Å) lies 1.2 meV per U higher. The list leaves out further states, from +15.8 up."]}}